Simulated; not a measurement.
{"formula": "TbCoO3", "space_group": "Pnma", "property": "Raman spectrum", "method": {"name": "harmonic modes at Γ, from force constants and Born charges by perturbation theory in r²SCAN+U, and Raman tensors by perturbation theory in r²SCAN, with Placzek's formula for a powder's areas at 532 nm and 300 K, off resonance", "program": "Our DFT code, with our own scripts for the modes, their symmetries and their areas", "known_error": "In our tests on 40 insulators, half of 110 measured Raman lines were met within 1.4%, and nine in ten within 7%; the line of largest area was the one that is measured strongest in 8 of 10 crystals (whose spectra we took from memory), and no efficiency was set against a measured one."}, "notes": ["Strongest means of largest area. Widths aren't calculated, and a narrow line may stand taller.", "Only a few kinds of bond are examined in naming a mode's motion, so it may also stretch others.", "Our tests of these vibrations against measurement had no crystal with a partly filled 4f shell in the core.", "The remaining notes are on the crystal's structure and ground state.", "Tb is calculated as trivalent, with its 4f electrons held in the core, so their moment and levels are left out. Its PAW file is pslibrary's, regenerated with an added f projector that was set by agreement with VASP.", "Tb's filled 4f level can really lie above the anions' bands, and narrow the gap greatly.", "In a compound of low-spin Fe, Co or Ni without moments, the gap in r²SCAN+U can be too wide as well as too narrow."], "caution": "Some of these results are doubtful; see the notes after them.", "structure": {"cell": {"a": 5.398, "b": 7.393, "c": 5.161}, "sites": [["Tb", "4c", 0.0655, 0.25, 0.4832], ["Co", "4a", 0, 0, 0], ["O", "4c", 0.4773, 0.25, 0.5923], ["O", "8d", 0.202, 0.5472, 0.6979]], "relaxed_in": "r²SCAN+U (U = 2.3 eV on Co)", "starting_structure": "a measured one from the Crystallography Open Database"}, "values": {"lines_allowed_by_symmetry": 24, "strongest_line_cm-1": 348, "strongest_line_percent_of_area": 19, "strongest_line_efficiency_1e-9_per_cm_per_sr": 320, "total_efficiency_1e-9_per_cm_per_sr": 1700, "lines": [{"frequency_cm-1": 110, "symmetry": "Ag", "area_percent_of_strongest": 20, "kinetic_energy_and_motion": "Tb 95%"}, {"frequency_cm-1": 111, "symmetry": "B2g", "area_percent_of_strongest": 6, "kinetic_energy_and_motion": "Tb 97%"}, {"frequency_cm-1": 149, "symmetry": "B3g", "area_percent_of_strongest": 2, "kinetic_energy_and_motion": "Tb 99%"}, {"frequency_cm-1": 151, "symmetry": "Ag", "area_percent_of_strongest": 33, "kinetic_energy_and_motion": "Tb 95%"}, {"frequency_cm-1": 171, "symmetry": "B2g", "area_percent_of_strongest": 66, "kinetic_energy_and_motion": "Tb 99%"}, {"frequency_cm-1": 175, "symmetry": "B1g", "area_percent_of_strongest": 3, "kinetic_energy_and_motion": "Tb 91%"}, {"frequency_cm-1": 274, "symmetry": "B1g", "area_percent_of_strongest": 3, "kinetic_energy_and_motion": "O 97%"}, {"frequency_cm-1": 285, "symmetry": "Ag", "area_percent_of_strongest": 25, "kinetic_energy_and_motion": "O 95%"}, {"frequency_cm-1": 317, "symmetry": "B2g", "area_percent_of_strongest": 29, "kinetic_energy_and_motion": "O 99%"}, {"frequency_cm-1": 342, "symmetry": "B3g", "area_percent_of_strongest": "<1", "kinetic_energy_and_motion": "O 99%"}, {"frequency_cm-1": 348, "symmetry": "Ag", "area_percent_of_strongest": 100, "kinetic_energy_and_motion": "O 99%"}, {"frequency_cm-1": 417, "symmetry": "B2g", "area_percent_of_strongest": "<1", "kinetic_energy_and_motion": "O 98%"}, {"frequency_cm-1": 419, "symmetry": "Ag", "area_percent_of_strongest": 70, "kinetic_energy_and_motion": "O 97%"}, {"frequency_cm-1": 433, "symmetry": "B1g", "area_percent_of_strongest": 11, "kinetic_energy_and_motion": "O 95%"}, {"frequency_cm-1": 507, "symmetry": "B2g", "area_percent_of_strongest": 33, "kinetic_energy_and_motion": "O 99%"}, {"frequency_cm-1": 516, "symmetry": "B3g", "area_percent_of_strongest": 7, "kinetic_energy_and_motion": "O 100%"}, {"frequency_cm-1": 518, "symmetry": "Ag", "area_percent_of_strongest": 67, "kinetic_energy_and_motion": "O 100%"}, {"frequency_cm-1": 560, "symmetry": "B2g", "area_percent_of_strongest": 11, "kinetic_energy_and_motion": "O 100%"}, {"frequency_cm-1": 579, "symmetry": "B1g", "area_percent_of_strongest": "<1", "kinetic_energy_and_motion": "O 100%; stretches Co–O"}, {"frequency_cm-1": 584, "symmetry": "Ag", "area_percent_of_strongest": 9, "kinetic_energy_and_motion": "O 100%; stretches Co–O"}, {"frequency_cm-1": 595, "symmetry": "B3g", "area_percent_of_strongest": 6, "kinetic_energy_and_motion": "O 100%; stretches Co–O"}, {"frequency_cm-1": 659, "symmetry": "B2g", "area_percent_of_strongest": 3, "kinetic_energy_and_motion": "O 100%; stretches Co–O"}, {"frequency_cm-1": 671, "symmetry": "B1g", "area_percent_of_strongest": 13, "kinetic_energy_and_motion": "O 99%; stretches Co–O"}, {"frequency_cm-1": 686, "symmetry": "B3g", "area_percent_of_strongest": "<1", "kinetic_energy_and_motion": "O 100%; stretches Co–O"}], "optical_modes_by_where_symmetry_allows_them": {"Raman": "7Ag + 5B1g + 7B2g + 5B3g", "infrared": "9B1u + 7B2u + 9B3u", "neither Raman nor infrared": "8Au"}, "mean_electronic_permittivity": 6.52}, "ground_state": {"method": "r²SCAN+U", "program": "our DFT code", "energy_above_hull_meV_per_atom": 0, "magnetic_order_without_4f_moments": "none"}, "notes_on_the_results": {"notes": ["The line at 419 cm⁻¹ is 70% as strong as the strongest, so the calculation's error could make them change places.", "In the vibration at 348 cm⁻¹, with the largest move of an atom taken as 0.1 Å, the first-order changes of length include −0.01 to +0.08 Å for Tb–O (2.24 to 2.57 Å long, and changing most at 2.29).", "For the three strongest lines, the sites with at least 15% of the kinetic energy are: O1 (87%) in the Ag line at 348 cm⁻¹; O2 (55%) and O1 (42%) in the Ag line at 419 cm⁻¹; O1 (57%) and O2 (42%) in the Ag line at 518 cm⁻¹. An element's sites are numbered in the structure's order.", "With a least direct gap of only 0.99 eV in r²SCAN, the Raman strengths are rough, and in our test a gap of 1.2 eV gave ZnO the wrong strongest line. They grow fast as a gap narrows, so any error in the gap shows in them, and a laser of 2.33 eV that is near the real gap, or above it, gives other strengths, by resonance.", "A separate calculation of its harmonic spectrum, by frozen waves, found no imaginary mode at its own wavevectors.", "The remaining notes are on the crystal's structure and ground state.", "Learned potentials relaxed some other structures of this formula and put them higher, and DFT didn't calculate them, so one may still be lower."]}, "run_times": {"this_property": ["Our DFT code, r²SCAN+U DFPT Γ-point phonons, permittivity and Born charges with their ground state (20 atoms, 72 k-points, 288-point k-mesh for the field's response in a reduced basis): 11 min on 16 vCPUs (AMD EPYC).", "Our DFT code, r²SCAN DFPT Raman tensors and χ⁽²⁾ with their ground state, 2 runs (20 atoms): 17 min (75 k-points, 144-point k-mesh for the field's response in a reduced basis) and 24 min (180 k-points, 6×6×6 k-mesh for the field's response in a reduced basis) on 16 vCPUs (Intel Xeon).", "Our DFT code, r²SCAN single point, 2 runs (20 atoms): 20 s (54 k-points) and 42 s (200 k-points) on 4 vCPUs (Intel Xeon).", "Our DFT code, r²SCAN single point with band energies, 2 runs (20 atoms, 200 k-points): 17 s (bands at 15 k-points) and 21 s (bands at 138 k-points) on 16 vCPUs.", "Together these used 14 vCPU-hours."]}}